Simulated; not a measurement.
{"formula": "Ag2GeS3", "space_group": "Cc", "property": "lattice thermal conductivity", "of": {"temperature_K": 300}, "method": {"name": "the phonons' Boltzmann equation by relaxation times, with three-phonon and isotope scattering, and wave-like tunnelling between branches, on forces from r²SCAN", "program": "The DFT code and phono3py 4.13, with our own scripts for the force constants", "known_error": "In our tests near 300 K, some in PBEsol, crystals that were too anharmonic for this method or had imaginary modes came out at 0.3 to 4 times the measured value."}, "notes": ["The crystal is taken as perfectly ordered, and any mixing of its elements on one kind of site, as in a solid solution, would usually lower the conductivity, and greatly if their masses differ widely.", "An element's sites are numbered in the order in which the structure lists them.", "Wavevectors q are in the reciprocal axes of the conventional cell. After ≡ comes the shortest equivalent one.", "The remaining notes are on the crystal's structure and ground state.", "r²SCAN puts Cu's and Ag's filled d levels too high, so such a compound's gap is typically 0.6 to 1.1 eV too narrow, and can close."], "caution": "Some of these results are doubtful; see the notes after them.", "structure": {"cell": {"a": 6.739, "b": 12.371, "c": 6.639, "beta": 105.44}, "sites": [["Ag", "4a", 0, 0.0971, 0], ["Ag", "4a", 0.0213, 0.2593, 0.5112], ["Ge", "4a", 0.4751, 0.0804, 0.4801], ["S", "4a", 0.1058, 0.4334, 0.3427], ["S", "4a", 0.1252, 0.2753, 0.9027], ["S", "4a", 0.1406, 0.0812, 0.3997]], "relaxed_in": "r²SCAN", "starting_structure": "a calculated one from the Open Quantum Materials Database"}, "values": {"conductivity_W_per_m_K": null}, "ground_state": {"method": "r²SCAN", "program": "dft", "energy_above_hull_meV_per_atom": 7, "magnetic_order": "none"}, "notes_on_the_results": {"notes": ["The conductivity isn't settled, since the fitted force constants give imaginary phonons, among them one of 4i cm⁻¹ at the zone-boundary point q = (1, 0, 0) ≡ (0, 1, 0) (in the Brillouin zone of Cc), with 84% of its kinetic energy on Ag (57% on Ag2 and 27% on Ag1) and 14% on S, which may be the fit's error or a real instability.", "With the imaginary modes simply left out, phono3py gives 0.29 W/(m K) at 300 K, as a mean over directions, with principal values from 0.25 to 0.32. That is by relaxation times and tunnelling, and without four-phonon scattering. It may be far off, and counts as no value. In our test in DFT, five real crystals with modes of up to 110i cm⁻¹ came out at 0.3 to 1.9 times their measured conductivities.", "Its harmonic spectrum, by frozen waves, leaves it unsettled whether any mode is imaginary. The lowest came out at 1i cm⁻¹ at the zone-boundary point q = (1, 0, 0) ≡ (0, 1, 0).", "The remaining notes are on the crystal's structure and ground state.", "Started from a learned potential's guess instead, DFT relaxes the crystal into another form, with space group Cc and 21.77 Å³ per atom, which is 7 meV per atom lower.", "The crystal lies 7 meV per atom above another structure of this formula, one from our own calculations in space group Cc too but with its atoms arranged differently."]}, "run_times": {"this_property": ["Drawing of randomly displaced supercells: 2 s on 4 vCPUs (AMD EPYC).", "r²SCAN single point, 130 runs: from 9 s (48 atoms, 2×2×2 k-mesh) to 24 s (60 atoms, 9 k-points) on 16 vCPUs (AMD EPYC), summing to 32 min.", "r²SCAN single point, 16 runs (36 atoms): from 17 s (2×2×2 k-mesh) to 28 s (9 k-points) on 4 vCPUs (AMD EPYC), summing to 5.8 min.", "r²SCAN DFPT permittivity and Born charges with their ground state (12 atoms, 96 k-points, 8×8×8 k-mesh for the density and further k-points of its own for the field's response): 5.4 min on 16 vCPUs (AMD EPYC).", "phono3py, harmonic phonons, after a fit of force constants to given forces (12 atoms, 810 q-points): 2.2 min on 16 vCPUs (AMD EPYC).", "phono3py, phonon Boltzmann transport by relaxation times with three-phonon scattering, after a fit of force constants to given forces (12 atoms, 810 q-points): 9.2 min on 16 vCPUs (AMD EPYC).", "Together these used 14 vCPU-hours."]}}